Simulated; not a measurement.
{"formula": "HfTiO4", "space_group": "P2/c", "property": "point defect", "of": {"defect": "interstitial Ti"}, "method": {"name": "HSE06 supercell at one k-point, with the atoms held where r²SCAN left them after a search in PBEsol, and corrected for its size", "program": "VASP 6.6.1, with our DFT code for the band gap and the permittivities, and pydefect 0.10.1 for the correction", "known_error": "This sort of defect wasn't checked systematically, but donors' levels deeper than 0.1 eV were 0.3 eV from measured ones on average, and anion vacancies' 0.5 eV."}, "notes": ["Charges from +5 to 0 were calculated, in a supercell of 96 atoms whose images lie 10.3 Å apart. There, at one mean-value k-point, away from Γ, VASP relaxed 15 defect structures with PBEsol, and then, with r²SCAN, the best at each charge that the defect held. A relaxation stops, often at its first step in the second functional, once it is predicted to gain under 4 meV more in the first or 8 meV in the second, and that gain is counted. One that runs out of steps may have up to 50 meV left. The size correction (after Kumagai and Oba) uses a static permittivity of 19 to 44 by axis.", "VASP then ran HSE06 on six of the defect's structures and on the perfect cell, with the atoms held. Those are the states that were stable in r²SCAN or might become so, with any other spin that lay lowest in PBEsol but that neither of the two could hold, and the hybrid hasn't tested any other charge. The valence-band top is the perfect cell's highest level, moved by r²SCAN's step from its k-point to the true top, and the gap of 4.8 eV is HSE06's by our DFT code. These values leave out spin–orbit coupling, which hardly changes the ground state's gap.", "Each charge's spin was chosen at a k-point that splits degenerate levels, and in PBEsol unless another came close there, so a higher one may be the true one. Only its likeliest places were calculated, so a lower one may have been missed. Only the nearest neighbours are listed, so longer bonds may be left out.", "The remaining notes are on the crystal's structure and ground state.", "In a wide-gap oxide of Ti, V, Nb, Ta, Mo or W, the gap in r²SCAN is typically 0 to 15% below the measured edge of absorption, by our tests."], "caution": "Some of these results are doubtful; see the notes after them.", "structure": {"cell": {"a": 4.884, "b": 5.163, "c": 5.021, "beta": 97}, "sites": [["Hf", "2e", 0, 0.2369, 0.25], ["Ti", "2f", 0.5, 0.6971, 0.25], ["O", "4g", 0.2377, 0.0764, 0.5902], ["O", "4g", 0.2544, 0.4355, 0.9944]], "relaxed_in": "r²SCAN", "starting_structure": "a calculated one from the Alexandria database"}, "values": {"host_band_gap_eV": 4.83, "stable_charges": null, "transition_levels": [{"charges": "+5/+4", "above_valence_band_eV": null, "below_conduction_band_eV": null}, {"charges": "+4/+3", "above_valence_band_eV": 3.26, "below_conduction_band_eV": 1.57}, {"charges": "+3/+2", "above_valence_band_eV": 3.61, "below_conduction_band_eV": 1.22}, {"charges": "+2/+1", "above_valence_band_eV": 4.0, "below_conduction_band_eV": 0.83}, {"charges": "+1/0", "above_valence_band_eV": 4.12, "below_conduction_band_eV": 0.7}]}, "ground_state": {"method": "r²SCAN", "program": "our DFT code", "energy_above_hull_meV_per_atom": 17, "magnetic_order": "none"}, "notes_on_the_results": {"notes": ["The study in r²SCAN has these doubts. At a charge of +5, but for the move of the valence-band top to HSE06's, holes are bound hardly more deeply than in the perfect crystal, if at all, and may lie on the host. So that charge isn't counted. Whether a charge more positive than +4 is stable isn't known, since that turns on an energy that this method can't give. The hybrid ran only on its structures, so a level beside a charge of +5 isn't settled here either.", "As the Fermi level rises through the gap, the defect's charge seems to go from +5 to +4, then +3, then +2, then +1, then 0. (+5/+4) isn't settled, and came out 0.38 eV above the valence-band top and 4.45 eV below the conduction-band bottom. (+4/+3) lies 3.26 eV above the valence-band top and 1.57 eV below the conduction-band bottom. (+3/+2) lies 3.61 eV above the valence-band top and 1.22 eV below the conduction-band bottom. (+2/+1) lies 4.00 eV above the valence-band top and 0.83 eV below the conduction-band bottom. (+1/0) lies 4.12 eV above the valence-band top and 0.70 eV below the conduction-band bottom. No negative state was found to be stable in the gap.", "Counting from the valence-band top, the study from r²SCAN's energies, in the same gap, has (+5/+4) at 0.44 eV; (+4/+3) at 3.25 eV; (+3/+2) at 3.54 eV; (+2/+1) at 3.77 eV; (+1/0) at 3.87 eV. Not all of that study's levels are settled.", "At a charge of +4, it has 6 O at 1.83 to 1.99 Å. At a charge of +3, with one unpaired electron and 62% of the atoms' spin on one Ti, it has 6 O at 1.88 to 2.04 Å. At a charge of +5, with one unpaired electron and 80% of the atoms' spin on two O, it has 6 O at 1.84 to 1.99 Å. At a charge of +2, with two unpaired electrons and 88% of the atoms' spin on three Ti, it has 6 O at 1.91 to 2.10 Å. At a charge of +1, with one unpaired electron and 78% of the atoms' spin on three Ti, it has 7 O at 2.05 to 2.41 Å.", "Where Ti has a partly filled d or f shell, its levels are less sure, since its structures and spins come from semilocal functionals, and a hybrid too can misplace such a shell. No run was made at a negative charge, since the search stops where PBEsol shows no level of the defect's own for more electrons, so such a state isn't ruled out. At a charge of +5 the correction for the cell's size is 2.0 eV. It takes the charge as a point, and hasn't been tested here at so high a charge, so what rests on that state is less sure than usual.", "The charge +1 is stable by only 0.06 eV, which is within this method's error, so it may not be stable at all. In such a compound of Ti, HSE06's gap may be too wide as well as too narrow, and the levels' depths err with it."]}, "run_times": {"this_property": ["Our DFT code, r²SCAN single point (12 atoms, 90 k-points): 10 s on 4 vCPUs (AMD EPYC).", "Our DFT code, HSE06 single point with band energies (12 atoms, 40 k-points, bands at 5 k-points): 46 s on 16 vCPUs (AMD EPYC).", "Our DFT code, r²SCAN single point with band energies (12 atoms, 160 k-points, bands at 4 k-points): 12 s on 4 vCPUs (AMD EPYC).", "Our DFT code, r²SCAN DFPT Γ-point phonons, permittivity and Born charges with their ground state (12 atoms, 90 k-points, further k-points of its own for the field's response): 23 s on 16 vCPUs (AMD EPYC).", "pydefect, finite-size charge corrections, 24 runs: 2 to 3 s each on 4 vCPUs, summing to 61 s.", "Its runs, timed or not, include those on the perfect crystal, and the semilocal search for the defect's structures."]}}